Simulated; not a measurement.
{"formula": "CsAgC2", "space_group": "P4_2/mmc", "property": "refractive index and optical absorption", "method": {"name": "r²SCAN by independent particles, moved to HSE06's gap, without excitons, local fields, phonons or spin–orbit coupling", "program": "dft", "known_error": "In our tests on 54 crystals with direct gaps over 1.2 eV, it missed the refractive index measured below the gap by 3% on average, while Abbe numbers were about a quarter too high, and absorption near the edge was often only half the measured."}, "notes": ["Local fields, which are strong in a molecule or a molecular ion, would lower the index most along its bonds, and can halve the birefringence.", "The onsets share the error of HSE06's gap. In our tests on 80 compounds of Cu or Ag, HSE06 missed the measured gap by 0.35 eV on average, and was usually too narrow.", "The remaining notes are on the crystal's structure and ground state.", "In an intermetallic compound, boride, carbide or silicide of a transition metal, the gap in r²SCAN can be too wide as well as too narrow."], "values": {"refractive_index_at_long_wavelengths": 1.8, "electronic_permittivity": 3.25, "refractive_index_at_589_nm": 1.87, "refractive_index_at_589_nm_by_polarisation": {"across c": 1.94, "along c": 1.72}, "birefringence_at_long_wavelengths": 0.181, "birefringence_at_589_nm": 0.218, "abbe_number": 15, "onset_of_direct_absorption_at_1_per_μm_eV": 3.54, "onset_above_band_gap_eV": 0.07, "onset_of_direct_absorption_at_10_per_μm_eV": 3.96, "direct_absorption_at_589_nm_per_μm": 0, "efficiency_of_an_ideal_solar_cell_0.5_μm_thick_by_direct_absorption_percent": 1.1}, "structure": {"cell": {"a": 5.276, "c": 8.698}, "sites": [["Cs", "2e", 0, 0, 0.25], ["Ag", "2b", 0.5, 0.5, 0], ["C", "4k", 0.1175, 0.5, 0.5]], "relaxed_in": "r²SCAN", "starting_structure": "a calculated one from the Materials Project"}, "ground_state": {"method": "r²SCAN", "program": "dft", "energy_above_hull_meV_per_atom": 360, "magnetic_order": "none"}, "notes_on_the_results": {"notes": ["Every transition is moved up by 0.78 eV, which makes the least direct gap 3.46 eV, as in HSE06. That is also its band gap.", "The transition across r²SCAN's least direct gap, at M, is forbidden or nearly so: its Kane energy 2|p|²/m is under 0.01 eV. The first transition at that point whose mean Kane energy is 1 eV or more lies 0.05 eV higher.", "Some polarisation reaches 1 per μm at 3.53 eV, and at 4.30 eV all of them do, a spread of 0.77 eV. By axis, it is first reached at 3.53 eV across c and 4.30 eV along c.", "Up to 10 eV, the mean ε₂, smoothed by 0.1 eV, has peaks of 4.0 at 4.9 eV and 2.0 at 7.5 eV."]}, "run_times": {"this_property": ["HSE06 single point with band energies (8 atoms, 75 k-points, bands at 4 k-points): 14 s on 16 vCPUs (AMD EPYC).", "r²SCAN single point with independent-particle optics (8 atoms, 64 k-points, 79 bands, k·p interpolation between the k-points): 30 s on 4 vCPUs (AMD EPYC).", "r²SCAN single point with independent-particle optics (8 atoms, 64 k-points, 1 k-point for the optics, 19 empty bands): 8 s on 4 vCPUs (AMD EPYC).", "Together these used 6.3 vCPU-minutes."]}}